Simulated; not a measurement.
{"formula": "CsTa3O6(SeO3)2", "space_group": "P-3m1", "property": "point defect", "of": {"defect": "C on O's site", "site": ["O", "6i", 0.4925, 0.5075, 0.8233]}, "method": {"name": "r²SCAN supercell at one k-point, searched from several starting structures in PBEsol, relaxed in VASP, given its energies by single points in our DFT code, corrected for its size, and set against HSE06's band edges", "program": "VASP 6.6.1 for the supercells' structures, with our DFT code for their energies, our DFT code for the band edges and the permittivity, and pydefect 0.10.1 for the correction", "known_error": "Twenty-four acceptors' levels were 0.26 eV from measured ones on average, and mostly too deep; formation energies were 0.5 eV off for Schottky and Frenkel pairs, nearly all in halides, and a like calculation of neutral oxygen vacancies was 0.8 eV off. All those tests but the oxygen vacancies' had VASP's energies for the supercells, and not our DFT code's. The cells weren't relaxed again in our DFT code, which would usually change the energies only slightly. A capture's relaxation and emission peak are more sensitive to that."}, "notes": ["The remaining notes are on the crystal's structure and ground state.", "In a wide-gap oxide of Ti, V, Nb, Ta, Mo or W, the gap in r²SCAN is typically 0 to 15% below the measured edge of absorption, by our tests."], "values": {"host_band_gap_eV": 4.14, "stable_charges": [4, 2, -2], "further_charges_may_be_stable": true, "transition_levels": [{"charges": "+4/+2", "above_valence_band_eV": null, "below_conduction_band_eV": null}, {"charges": "+2/-2", "above_valence_band_eV": 3.28, "below_conduction_band_eV": 0.86}], "formation_energy_with_fermi_level_at_valence_band_top_eV": {"+4": null, "+3": -4.35, "+2": -2.23, "-1": 8.45, "-2": 10.9}, "formation_energy_with_fermi_level_in_mid_gap_eV": null, "growth_for_these_energies": {"favours_the_defect": "most", "chemical_potentials_from_elements_at_0_K_eV": {"C": -1.38, "O": -1.36}, "in_equilibrium_with": ["elemental Se", "solid Cs₃Ta₅O₁₄ from the Materials Project", "solid CO₂ from the Materials Project", "solid CsTa₅O₁₃ (structure by analogy)"]}}, "structure": {"cell": {"a": 5.549, "c": 10.662}, "sites": [["Cs", "1a", 0, 0, 0], ["Ta", "1b", 0, 0, 0.5], ["Ta", "2d", "1/3", "2/3", 0.3016], ["Se", "2d", "1/3", "2/3", 0.7501], ["O", "6i", 0.1658, 0.8342, 0.3918], ["O", "6i", 0.4925, 0.5075, 0.8233]], "relaxed_in": "r²SCAN", "starting_structure": "a measured one from the Crystallography Open Database"}, "ground_state": {"method": "r²SCAN", "program": "our DFT code", "energy_above_hull_meV_per_atom": 0, "magnetic_order": "none"}, "notes_on_the_results": {"notes": ["Charges from +4 to −2 were calculated, in a supercell of 54 atoms whose images lie 9.6 Å apart. There, at one mean-value k-point, away from Γ, VASP relaxed 28 defect structures with PBEsol, and then, with r²SCAN, the best at each charge that the defect held. A relaxation stops, often at its first step in the second functional, once it is predicted to gain under 4 meV more in the first or 8 meV in the second, and that gain is counted. One that runs out of steps may have up to 50 meV left. The size correction (after Kumagai and Oba) uses a static permittivity of 8 to 61 by axis. Of two sites it is on the one that is lowest at a charge of −2, by 1.86 eV in PBEsol. Its other charges were started only there, and on another site its levels may differ.", "Aligned by the mean electrostatic potential, HSE06's valence-band top lies 0.71 eV below r²SCAN's, and its conduction-band bottom 0.29 eV above r²SCAN's, whose gap is 3.14 eV with the supercell's settings. These values leave out spin–orbit coupling, which narrows the ground state's gap by 0.08 eV. Unless it is said below, a deep level stays put while those edges move, so its depth changes by that edge's shift.", "The formation energies and levels are from single points in our DFT code with r²SCAN, at the same k-point, on the structures that VASP relaxed: the perfect cell's and the defect's at charges of +4, +3, +2, +1, 0, −1 and −2. The elements' energies are our DFT code's too, as the chemical potentials are. The structures, the spins, the orbitals that decide which states count and the relaxation that follows a capture are VASP's. So are r²SCAN's own gap and band edges above, and the energy by which the perfect crystal traps a carrier, which therefore compares only roughly with the energies here.", "The level (+2/−2) takes more than one electron at once (negative U), and there the charge +1 lies 0.81 eV higher by a hydrogen-like estimate, 0 lies 1.66 eV higher by a hydrogen-like estimate and −1 lies 0.83 eV higher.", "At a charge of −2, it has 1 O at 1.20 Å, where O had 1 Se at 1.72 Å and 1 Ta at 2.14 Å (of which 1 Ta is now 2.34 Å away and 1 Se is now 2.18 Å away), and one O atom has moved 3.3 Å off its site. At a charge of +2, it has 2 O at 1.26 Å and 1 Se at 1.91 Å, where O had 1 Se at 1.72 Å and 1 Ta at 2.14 Å (of which 1 Ta is now 4.34 Å away), and lies 2.3 Å off the site, and one Se atom has moved 1.1 Å off its site. At a charge of +4, it has 2 O at 1.24 Å, where O had 1 Se at 1.72 Å and 1 Ta at 2.14 Å (of which 1 Ta is now 4.02 Å away and 1 Se is now 2.12 Å away), and lies 2.1 Å off the site, and one Se atom has moved 1.6 Å off its site.", "O₂ is taken as no richer than at 1000 K and 1 bar, and all else is at 0 K. With the Fermi level near enough to the valence-band top its energy is below zero, so it would form until it had pushed the Fermi level back.", "No charge more positive than +4 was calculated, though it may reach one, so a level may be missing, and the formation energy too high. At a charge of +2 and +4 it has moved so far that it is really an interstitial beside a vacancy. Only the nearest neighbours are listed, so longer bonds may be left out. In such a compound of Ta, HSE06's gap may be too wide as well as too narrow, and the levels' depths err with it. The edges' error also passes into the formation energies of charged states, and of those with a shallow or localised carrier.", "At one or more charges, the potentials at the distant atoms, on which the correction for the supercell's size is aligned, disagree among themselves. So that correction is unusually uncertain there, and the values that it's likeliest to spoil aren't given.", "With two or more holes, this defect may have a lower structure than the search found, since the atoms around it can then bond or move in more ways than were tried. So the values that this is likeliest to change aren't given, and the others are for the structures that were found."]}, "run_times": {"this_property": ["Our DFT code, r²SCAN single point (18 atoms, 48 k-points): 10 s on 4 vCPUs (Intel Xeon).", "Our DFT code, HSE06 single point with band energies (18 atoms, 36 k-points, bands at 1 k-point): 47 s on 16 vCPUs (AMD EPYC).", "Our DFT code, r²SCAN single point with band energies (18 atoms, 81 k-points, bands at 4 k-points): 12 s on 4 vCPUs (Intel Xeon).", "Our DFT code, r²SCAN DFPT Γ-point phonons, permittivity and Born charges with their ground state (18 atoms, 48 k-points, further k-points of its own for the field's response): 40 s on 16 vCPUs (AMD EPYC).", "pydefect, finite-size charge corrections, 30 runs: 2 to 4 s each on 4 vCPUs, summing to 76 s.", "Our DFT code, r²SCAN single point, 8 runs (54 atoms, 1 k-point): from 10 s to 36 s (spin-polarised, charged cell) on 4 vCPUs (Intel Xeon), summing to 3.1 min.", "Its runs, timed or not, include those on the perfect crystal, and any on an element, but not those behind its hull of competing phases."]}}